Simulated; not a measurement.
{"formula": "Li2Sr8B20O36(B2O5)(OH)2", "space_group": "P-1", "property": "elastic stiffness", "method": {"name": "r²SCAN, from the stresses under strains of about 1% with the atoms relaxed, at 0 K", "program": "dft", "known_error": "In our tests of r²SCAN on semiconductors and insulators without moments, the bulk modulus was typically 6% from the measured one (167 crystals), and the shear modulus 4%, mostly too high (57)."}, "notes": ["The constants are the independent ones, in Voigt's notation, with x along a and y in the plane of a and b.", "The first three moduli are a polycrystal's, as Hill's means of Reuss's and Voigt's bounds, and they give the sound speeds and the Debye temperature. The hydrostatic bulk modulus is a single crystal's, in the limit of zero pressure. The minimum conductivity is Cahill's estimate of what vibrations alone would carry in the same solid fully disordered, at high temperature, and isn't the crystal's.", "An elastically stable crystal can still have unstable vibrations.", "The remaining notes are on the crystal's structure and ground state.", "The gap in r²SCAN is typically 20 to 30% too narrow, by our tests."], "values": {"bulk_modulus_GPa": 79.6, "shear_modulus_GPa": 48.5, "young_modulus_GPa": 121, "poisson_ratio": 0.25, "elastically_stable": true, "elastic_constants_GPa": {"C11": 200, "C12": 37.4, "C13": 45.1, "C22": 153, "C23": 31.0, "C33": 146, "C44": 29.8, "C55": 72.7, "C66": 31.5, "C14": 3.4, "C15": -0.5, "C16": -0.2, "C24": -3.2, "C25": -3.0, "C26": -0.9, "C34": -4.2, "C35": 7.4, "C36": 4.1, "C45": -3.1, "C46": 2.3, "C56": 1.7}, "density_g_per_cm3": 3.42, "hydrostatic_bulk_modulus_GPa": 78.5, "bulk_modulus_bounds_GPa": [78.5, 80.7], "shear_modulus_bounds_GPa": [44.5, 52.5], "universal_anisotropy_index": 0.93, "bulk_over_shear_modulus": 1.64, "young_moduli_along_x_y_z_GPa": [180, 142, 131], "linear_compressibilities_along_x_y_z_per_TPa": [2.96, 4.82, 4.95], "longitudinal_sound_speed_km_per_s": 6.5, "transverse_sound_speed_km_per_s": 3.77, "mean_sound_speed_km_per_s": 4.18, "debye_temperature_K": 571, "minimum_lattice_thermal_conductivity_W_per_m_K": 1.6}, "structure": {"cell": {"a": 6.483, "b": 8.463, "c": 14.874, "alpha": 101.26, "beta": 93.97, "gamma": 90.54}, "sites": [["Li", "2i", 0.3527, 0.6848, 0.974], ["Sr", "2i", 0.0405, 0.5989, 0.7681], ["Sr", "2i", 0.1195, 0.0727, 0.7202], ["Sr", "2i", 0.3556, 0.0251, 0.1186], ["Sr", "2i", 0.4874, 0.619, 0.3954], ["H", "2i", 0.431, 0.0114, 0.5604], ["B", "2i", 0.0394, 0.6806, 0.0775], ["B", "2i", 0.0601, 0.3193, 0.5614], ["B", "2i", 0.1207, 0.9327, 0.9253], ["B", "2i", 0.1585, 0.2355, 0.3965], ["B", "2i", 0.2081, 0.7073, 0.5639], ["B", "2i", 0.2358, 0.3441, 0.0412], ["B", "2i", 0.3237, 0.3528, 0.8792], ["B", "2i", 0.3605, 0.7328, 0.1966], ["B", "2i", 0.3686, 0.9916, 0.3268], ["B", "2i", 0.464, 0.4469, 0.19], ["B", "2i", 0.4724, 0.2752, 0.3198], ["O", "1a", 0, 0, 0], ["O", "2i", 0.0247, 0.3431, 0.0164], ["O", "2i", 0.0274, 0.9106, 0.8393], ["O", "2i", 0.0714, 0.7517, 0.6288], ["O", "2i", 0.0964, 0.3232, 0.8575], ["O", "2i", 0.1198, 0.3447, 0.6504], ["O", "2i", 0.1506, 0.6939, 0.4709], ["O", "2i", 0.1997, 0.3102, 0.495], ["O", "2i", 0.206, 0.0671, 0.3808], ["O", "2i", 0.2439, 0.7076, 0.0989], ["O", "2i", 0.2625, 0.3259, 0.3385], ["O", "2i", 0.2692, 0.866, 0.2539], ["O", "2i", 0.2976, 0.335, 0.1296], ["O", "2i", 0.3188, 0.896, 0.9474], ["O", "2i", 0.3489, 0.5863, 0.2318], ["O", "2i", 0.372, 0.5136, 0.865], ["O", "2i", 0.3727, 0.343, 0.9771], ["O", "2i", 0.4081, 0.6751, 0.5837], ["O", "2i", 0.4281, 0.2266, 0.8212], ["O", "2i", 0.4378, 0.6319, 0.7403], ["O", "2i", 0.4768, 0.0879, 0.6151], ["O", "2i", 0.489, 0.1049, 0.2866]], "relaxed_in": "r²SCAN", "starting_structure": "a calculated one from the Materials Project"}, "ground_state": {"method": "r²SCAN", "program": "dft", "energy_above_hull_meV_per_atom": 0, "magnetic_order": "none"}, "run_times": {"this_property": ["r²SCAN relaxation in a fixed cell for the elastic constants, 13 runs (77 atoms, 30 k-points): from 55 s (8 steps) to 4.8 min (9 steps) on 16 vCPUs, summing to 36 min."]}}